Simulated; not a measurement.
{"formula": "MgTiN2", "space_group": "Pnma", "property": "spin–orbit splittings at the band edges", "method": {"name": "r²SCAN with spin–orbit coupling", "program": "dft", "known_error": "In our tests on 11 semiconductors with no atom heavier than tellurium, r²SCAN's split-off energies were typically 5% under the measured ones (in Carrier and Wei, arXiv:cond-mat/0403409), while its gaps are usually too narrow, and its spin splittings have had only one test against measurement (Sakano et al., arXiv:1205.3005)."}, "notes": ["The bands, and so the gap, were made self-consistent with spin–orbit coupling, with no atom moved.", "The crystal has an inversion, which with time reversal keeps every level twofold, so no band's spins are split."], "structure": {"cell": {"a": 6.073, "b": 4.258, "c": 7.077}, "sites": [["Mg", "4c", 0.0839, 0.25, 0.1198], ["Ti", "4c", 0.0772, 0.25, 0.6282], ["N", "4c", 0.4031, 0.25, 0.64], ["N", "4c", 0.4294, 0.25, 0.1117]], "relaxed_in": "r²SCAN", "starting_structure": "a calculated one from the Materials Project"}, "values": {"r²SCAN_gap_without_the_coupling_eV": 0.93, "r²SCAN_gap_with_the_coupling_eV": 0.93, "valence_top_at": "Γ", "conduction_bottom_at": "Γ", "valence_spin_splitting_meV": 0, "valence_spin_splitting_coefficient_α_eV_Å": 0, "conduction_spin_splitting_meV": 0, "conduction_spin_splitting_coefficient_α_eV_Å": 0}, "ground_state": {"method": "r²SCAN", "program": "dft", "energy_above_hull_meV_per_atom": 36, "magnetic_order": "none"}, "notes_on_the_results": {"notes": ["Without the coupling, neither edge is a threefold level that lies clear of the other bands, so no split-off energy is given.", "The remaining notes are on the crystal's structure and ground state.", "The crystal lies 36 meV per atom above another structure of this formula, one from the Materials Project in space group R-3m.", "At its size, the gap in r²SCAN is typically 20 to 40% too narrow, by our tests, and can be under half the real one."]}, "run_times": {"this_property": ["r²SCAN+SOC single point with band energies (16 atoms, 90 k-points, with a search for the band edges over many further k-points): 9 s on 16 vCPUs (AMD EPYC)."]}}